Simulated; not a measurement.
{"fragment": "SiHCl3", "formula": "SiHCl3", "covered_by": "(CH3)3CN*, 4 in the cell, or 2.4 a nm²", "face": "tetragonal MoSi₂(112)", "about": "Part of a network of reactions for the thermal atomic layer deposition of MoSi2 on itself. The slab was cut from the crystal at rev-vdW-DF2's lattice (a = 3.215, c = 7.867 Å), and is 8.3 Å thick, with its lowest 57% of atoms held and Si outermost. In rev-vdW-DF2 it had the lowest surface energy of 19 endings of 9 low-index faces that aren't polar, each in its smallest cell, at chemical potentials midway between those of the film's equilibria with its two neighbouring solids. In rev-vdW-DF2's tests of this slab with Cl, CO and an adatom, a finer k-mesh than the energies' moved an energy of adsorption by up to 0.02 eV (1.8%), a wider cell (where the site was the same) by 0.03 eV (2.3%), and more held layers by 0.09 eV (7.4%), where the percentages are of those energies' mean size. Its outer atoms shift off their symmetric places, in patterns that lie within 0.02 eV a cell of one another. The film is taken to be this form of the crystal, though it may grow in another, or be amorphous.", "method": "Plane-wave PAW DFT in our DFT code. rev-vdW-DF2 made the structures and vibrations, from starts that learned potentials proposed, and r²SCAN+rVV10, optB88-vdW and RPBE are single points on those structures. optB88-vdW is close kin to rev-vdW-DF2, so their agreement shows little. RPBE has no dispersion, so it binds large fragments too weakly, to the slab and to each other. A star marks what is adsorbed. Energies are electronic, with no zero-point energy unless they say so. PET-MAD ran with D3 dispersion. The slab is Mo32Si80, with its lowest 64 atoms held, in a cell of 1.65 nm² by 27.5 Å, with a dipole correction. Its k-mesh is 2×2 shifted for structures and 2×2 shifted for energies, which are extrapolated from a Gaussian smearing of 0.2 eV. Each energy had a search for lower electronic states. rev-vdW-DF2's also tested for a magnet, and the other methods have spin only where it found one. In a bond or a structure the slab's atoms are marked (s) and the layer's (l), and z is from the slab's highest atom under the layer alone. Atoms count as bonded within 1.22 times the sum of their covalent radii plus 0.1 Å, and hollows of different stacking aren't told apart. Wavenumbers are with the slab held still, so by the reduced mass the stretch of a bond to one of its atoms is too low, by up to about half where that atom is much the lighter. The layer is held still too, so the stretch of a heavy atom's bond to one of its light atoms can be several times too low. The layer's copies are spectators, and whatever the equation names is added to them. Every structure has that same count, which stay whole on the slab but are arranged anew, and its energy is taken against the layer alone, as its own search arranged it, which needn't be the lowest way. What is added can squeeze the spectators into the rest of a small cell, which can cost more than on a wide face at this coverage. Only a metal atom that is added, bare or in a complex, may bond to spectators, and not if one of its ligands is their like. Any other bond to one counts as another species, and so as another step. Whether such a layer would form, or last at a process's temperature, isn't tested here.", "the_layer_alone_in_rev-vdW-DF2": {"copies_by_their_bonds": {"N to 1 Mo and 2 Si": 4}}, "known_errors": ["Against 9 binding energies of H, O and small molecules on Ru, Rh and Ir, derived from measurements, the mean absolute error was 0.33 eV (29% of the mean size) in rev-vdW-DF2, 0.49 (43%) in r²SCAN+rVV10, 0.33 (29%) in optB88-vdW and 0.29 (25%) in RPBE. In rev-vdW-DF2, all of them were too strong. RPBE's error is mostly that of NH₃ and two alkanes, which it binds too weakly or not at all. In rev-vdW-DF2, 7 differences between them of over 0.2 eV (0.61 on average) were 25% off, and 100% had the right sign. So rev-vdW-DF2 missed our pass mark (0.2 eV and 25%, with differences under 50% off and 85% right in sign). Trends between faces are barely tested. No measured case had a halogen, a precursor or a large ligand, or was on Mo or a compound.", "That check is of clean faces. Among spectators only two values were checked, water's binding among O on Ru and CO's barrier to burning among O on Rh (with 0.44 of a layer, against the measured 0.5), and the mean absolute error was 0.18 eV (20% of the mean size) in rev-vdW-DF2, 0.33 (37%) in r²SCAN+rVV10, 0.18 (21%) in optB88-vdW and 0.27 (30%) in RPBE. These are too few for a pass.", "A lower arrangement may exist. A fragment that is no step's reactant has seldom had such a start.", "Of 161 random states and tops on covered faces, a search twice as long from another seed found one lower by over 0.1 eV for 29 (18%), by 1.12 eV at most, and only a higher one for 25. It found one for 1 of the 2 that had none.", "In 14 random cases with no spin in the narrower cells, VASP's r²SCAN+rVV10 gave the saddles' heights over their two ends within 0.008 eV of this program's on average (1.0% of their mean size), and 0.04 eV at worst."], "search": "The learned potential PET-MAD relaxed 56 starts, and then 32 changes to the lowest. The starts brought the free molecule down onto the layer or into a hole in it, or took its poses from the clean face, so a lower form may lie behind a barrier. Another learned potential relaxed the lowest again. DFT relaxed 4 of the proposed structures.", "reaction": "SiHCl3(g) → SiHCl3*", "its_energy_eV": {"covered": {"rev-vdW-DF2": -0.37, "r²SCAN+rVV10": -0.37, "optB88-vdW": -0.51, "RPBE": 0.19, "range": "0.70 eV, 194% of their mean size (0.14 eV without RPBE)", "signs": "differ, but only by RPBE's"}, "clean": {"rev-vdW-DF2": -0.4, "r²SCAN+rVV10": -0.41, "optB88-vdW": -0.5, "RPBE": 0.22}}, "rise_from_the_clean_face_eV": {"rev-vdW-DF2": 0.03, "r²SCAN+rVV10": 0.04, "optB88-vdW": -0.01, "RPBE": -0.03, "range": "0.07 eV, of values near zero (0.05 eV without RPBE)", "signs": "too near zero to tell"}, "in_rev-vdW-DF2": {"bonded": "it lies clear of the slab", "bonded_on_the_clean_face": "no bond to the slab", "bonds_to_the_slab_Å": "none, and the nearest contact is 3.51 Å", "own_bonds_Å": {"Cl1–Si2": 2.05, "Si2–H3": 1.48, "Si2–Cl4": 2.05, "Si2–Cl5": 2.05}, "bader_charge_e": -0.01, "bader_charges_e": {"Cl1": -0.73, "Si2": 2.79, "H3": -0.61, "Cl4": -0.73, "Cl5": -0.73}, "work_function_eV": {"the_layer_alone": 3.35, "with_it": 3.56}, "wavenumbers_cm-1": "16 25 29 36 43 48 165 169 237 465 561 564 767 774 2197", "to_the_nearest_spectators_Å": ["Cl4–H(l) 3.00", "Cl1–H(l) 3.07", "Cl4–H(l) 3.07"], "structure_Å": "Cl1 0.00 0.00 5.60; Si2 1.57 -1.12 4.92; H3 1.51 -1.25 3.45; Cl4 1.47 -2.97 5.80; Cl5 3.33 -0.22 5.47; H(l) 3.48 -3.94 3.79; H(l) -0.41 2.37 3.69; H(l) -0.48 -4.12 3.72"}, "notes": ["Some of the clean face's values are from a cell of another width."], "run_times": ["a search for a fragment's layers with the learned potential PET-MAD (224 atoms): 6,146 s on 16 vCPUs (AMD EPYC).", "anneals by molecular dynamics, and relaxations with a learned potential, and not DFT (168 atoms): 145 s on one shared H100.", "relaxations with a learned potential, and not DFT, 2 runs (168 to 173 atoms): 2 to 3 s each on one shared H100.", "rev-vdW-DF2 relaxation of a slab in our DFT code, 6 runs (168 to 173 atoms): 158 to 1,138 s each on 16 vCPUs (AMD EPYC, Intel Xeon).", "rev-vdW-DF2 single point on a slab in our DFT code, with a search for lower electronic states, 3 runs (168 to 173 atoms): 53 to 436 s each on 16 vCPUs (AMD EPYC, Intel Xeon).", "a search for a fragment's poses with the learned potential PET-MAD (117 atoms): 545 s on 16 vCPUs (Intel Xeon).", "a search for a fragment's poses among spectators with the learned potential PET-MAD (173 atoms): 917 s on 16 vCPUs (Intel Xeon).", "r²SCAN+rVV10 single point on a slab in our DFT code, with a search for lower electronic states, 2 runs (168 to 173 atoms): 156 to 312 s each on 16 vCPUs (AMD EPYC, Intel Xeon).", "optB88-vdW single point on a slab in our DFT code, with a search for lower electronic states, 2 runs (168 to 173 atoms): 50 to 53 s each on 16 vCPUs (AMD EPYC).", "RPBE single point on a slab in our DFT code, with a search for lower electronic states, 2 runs (168 to 173 atoms): 34 to 41 s each on 16 vCPUs (AMD EPYC).", "rev-vdW-DF2 force constants of an adsorbate by finite differences in our DFT code (173 atoms): 2,308 s on 16 vCPUs (Intel Xeon)."]}